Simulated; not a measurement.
{"material": "amorphous Si₈₀P₂₀ oxide", "family": "silicate glasses and oxynitrides", "design": {"base": "Si", "second": "P", "second_percent": 20, "third": null, "third_percent": 0, "fourth": null, "fourth_percent": 0, "nitrogen": 0}, "nominal_atomic_percent": {"O": 67.74, "P": 6.45, "Si": 25.81}, "method": "One cell of this glass, which learned potentials quenched from the melt and DFT then relaxed. One cell's values scatter about the glass's. Springs kept the hot anions from pairing. So fast a quench leaves more disorder than a real glass has, and the composition may really crystallise or unmix. VASP then calculated the cells in r²SCAN+rVV10 at one k-point, without spin. A cell counts as relaxed if no force is over 0.15 eV/Å. A learned potential proposes how the ions follow a strain or a field, and directions in which it slides are pinned. That can leave one cell's modulus a fifth too high. The moduli are Voigt's averages, an upper bound. Neighbours are counted within 1.32 times the cation's usual distance to its three nearest anions, and their means are over the cations. The mean bond length averages each kind of bond's median. The formation energy is from the elements' crystals and molecules, whose runs had their own cutoff and k-meshes, with no correction. The electrons' responses are plain r²SCAN's. The spectrum is of independent electrons on a finer mesh, with the empty bands raised by HSE06's shift. Tauc's line is fitted where α is 30,000 to 200,000 per cm, and no gap is given where it ends well below the cells' lowest transitions. The index is at 633 nm, from ε∞ in a finite field, with that spectrum's dispersion.", "check_against_measurements": {"summary": "Against measurements on dense films and bulk glasses of oxides and oxynitrides, this method's mean error, and its root-mean-square error in a change, were: density 1% low and 5% (45 cases); Young's modulus 18% low and 21% (29 cases); index 1% high and 3% (34 cases); dielectric constant κ 3% low and 37% (76 cases); Tauc gap 13% low and 23% (31 cases, and 1 with no value). Over amorphous materials of all sorts, they were 1% high and 2% for 50 bond lengths, and 1% high and 13% for 53 coordination numbers. No formation energy or thermal conductivity was compared.", "properties": {"density": {"bar": "met", "least_change_taken_as_resolved": "12%"}, "Young's modulus": {"bar": "missed, with an error in a change of 21% (23% among films), against a bar of 11% and 64% for predicting no change", "least_change_taken_as_resolved": "26%"}, "refractive index": {"bar": "missed, with an error in a change of 4.1% among films, against a bar of 3.5% and 19% for predicting no change", "least_change_taken_as_resolved": "7%"}, "dielectric constant κ": {"bar": "missed, with an error in a change of 37% (45% among films), against a bar of 15% and 90% for predicting no change", "least_change_taken_as_resolved": "45%"}, "Tauc gap": {"bar": "missed, with an error in a change of 23%, against a bar of 9% and 39% for predicting no change", "least_change_taken_as_resolved": "26%"}, "mean bond length": {"bar": "missed, with an error in a change of 2.7% among films, against a bar of 2% and 22% for predicting no change", "least_change_taken_as_resolved": "4%"}, "mean coordination number": {"bar": "missed, with an error in a change of 13% (15% among films), against a bar of 10% and 69% for predicting no change", "least_change_taken_as_resolved": "17%"}}}, "atoms_in_the_cell": {"O": 65, "P": 6, "Si": 25}, "density_g_per_cm3": 2.34, "youngs_modulus_gpa": 58.798, "mean_coordination": 4.0, "mean_bond_length_angstrom": 1.608, "formation_energy_ev_per_atom": -2.802, "static_dielectric_constant": 3.976, "refractive_index": 1.486, "tauc_gap_ev": 7.894, "bulk_modulus_gpa": 30.711, "shear_modulus_gpa": 24.895, "electronic_dielectric_constant": 2.185, "hse06_gap_between_levels_at_gamma_ev": 5.747, "failures": [], "structure_from_the_learned_potential": {"cubic_cell_side_angstrom": 11.111, "positions_angstrom": {"O": [[0.518, 0.622, 9.583], [1.0, 1.259, 0.942], [1.905, 2.061, 5.62], [3.473, 11.074, 5.414], [2.628, 8.717, 5.903], [10.438, 8.096, 1.212], [0.605, 8.413, 4.451], [5.341, 2.474, 9.003], [2.25, 9.893, 10.255], [5.473, 3.155, 6.488], [8.96, 5.642, 3.912], [8.045, 3.399, 10.376], [6.696, 4.566, 8.342], [1.032, 4.505, 6.897], [3.898, 4.423, 11.077], [10.638, 6.083, 5.551], [1.76, 7.094, 1.065], [3.26, 10.934, 1.258], [3.167, 5.143, 2.443], [10.824, 5.588, 0.136], [5.507, 8.391, 5.299], [0.22, 7.682, 9.97], [8.403, 5.919, 9.621], [0.743, 6.969, 7.536], [8.48, 8.233, 10.824], [5.996, 0.08, 8.07], [9.502, 1.309, 0.096], [9.218, 3.809, 8.108], [7.19, 2.262, 1.373], [0.176, 6.206, 2.998], [3.755, 6.759, 9.924], [4.382, 0.418, 10.13], [6.88, 6.984, 3.65], [7.719, 7.421, 6.038], [7.252, 4.779, 2.343], [9.019, 2.864, 2.963], [8.425, 6.784, 1.698], [1.48, 3.971, 0.989], [7.111, 8.072, 8.568], [8.94, 3.054, 5.624], [0.417, 9.518, 8.279], [11.09, 3.068, 10.261], [8.204, 1.401, 7.538], [6.504, 0.886, 5.606], [3.397, 2.449, 1.618], [9.519, 8.02, 7.842], [10.761, 1.837, 7.071], [6.621, 2.931, 3.99], [4.303, 7.186, 1.433], [1.77, 4.998, 9.687], [1.968, 6.409, 5.468], [10.902, 4.055, 4.175], [4.331, 2.138, 4.412], [2.561, 10.743, 7.857], [8.362, 9.36, 2.024], [7.934, 9.968, 6.817], [4.068, 4.618, 8.37], [4.67, 9.09, 10.88], [7.026, 0.911, 10.315], [2.187, 0.956, 3.312], [2.864, 7.599, 3.56], [0.885, 10.81, 5.915], [10.683, 1.456, 4.492], [6.218, 6.938, 10.774], [5.814, 5.791, 5.643]], "P": [[0.857, 5.87, 6.459], [10.554, 5.557, 4.066], [7.822, 6.078, 2.928], [6.278, 7.149, 5.347], [1.917, 7.879, 4.777], [8.9, 8.289, 1.216]], "Si": [[11.081, 1.536, 10.812], [0.303, 7.087, 0.356], [1.432, 10.52, 9.019], [0.503, 1.261, 5.818], [3.66, 10.337, 10.921], [2.428, 1.129, 1.738], [2.938, 6.738, 2.161], [9.294, 2.528, 7.128], [9.851, 2.802, 4.317], [2.993, 1.316, 4.665], [7.524, 7.253, 9.895], [4.714, 7.487, 11.016], [7.992, 1.943, 11.087], [5.368, 3.725, 7.986], [7.463, 3.146, 2.671], [8.051, 8.42, 7.275], [3.057, 3.989, 1.294], [8.094, 4.405, 9.118], [7.157, 0.272, 6.963], [5.747, 2.269, 5.175], [3.386, 5.187, 9.716], [0.707, 4.403, 10.765], [10.999, 8.027, 8.442], [5.692, 0.96, 9.387], [2.386, 10.294, 6.3]]}}, "structure_relaxed_by_dft": {"cubic_cell_side_angstrom": 11.101, "positions_angstrom": {"O": [[0.512, 0.602, 9.572], [1.008, 1.259, 0.929], [1.886, 2.055, 5.622], [3.466, 11.071, 5.402], [2.63, 8.708, 5.902], [10.43, 8.097, 1.213], [0.588, 8.386, 4.497], [5.322, 2.494, 9.009], [2.261, 9.87, 10.25], [5.466, 3.148, 6.493], [8.979, 5.633, 3.875], [8.049, 3.399, 10.361], [6.683, 4.578, 8.35], [1.056, 4.483, 6.9], [3.893, 4.432, 11.067], [10.642, 6.038, 5.539], [1.764, 7.082, 1.063], [3.26, 10.914, 1.273], [3.175, 5.137, 2.451], [10.796, 5.574, 0.161], [5.455, 8.27, 5.34], [0.21, 7.656, 9.963], [8.409, 5.926, 9.613], [0.714, 6.932, 7.53], [8.476, 8.244, 10.812], [5.956, 0.101, 8.052], [9.49, 1.302, 0.091], [9.207, 3.819, 8.089], [7.171, 2.265, 1.361], [0.21, 6.196, 3.0], [3.749, 6.771, 9.924], [4.363, 0.435, 10.132], [6.906, 6.992, 3.653], [7.726, 7.421, 6.026], [7.249, 4.79, 2.335], [9.008, 2.878, 2.942], [8.418, 6.801, 1.69], [1.481, 3.972, 0.991], [7.097, 8.067, 8.559], [8.934, 3.059, 5.603], [0.456, 9.482, 8.263], [11.087, 3.059, 10.244], [8.162, 1.425, 7.528], [6.484, 0.896, 5.584], [3.4, 2.443, 1.607], [9.505, 8.039, 7.838], [10.727, 1.817, 7.064], [6.606, 2.939, 3.974], [4.304, 7.193, 1.445], [1.758, 5.012, 9.689], [1.975, 6.4, 5.485], [10.905, 4.034, 4.149], [4.308, 2.161, 4.411], [2.573, 10.746, 7.853], [8.37, 9.378, 2.013], [7.898, 9.972, 6.81], [4.056, 4.637, 8.358], [4.688, 9.093, 10.875], [7.014, 0.914, 10.292], [2.171, 0.967, 3.31], [2.838, 7.596, 3.565], [0.884, 10.789, 5.918], [10.663, 1.436, 4.48], [6.22, 6.93, 10.774], [5.929, 5.693, 5.602]], "P": [[0.861, 5.842, 6.458], [10.565, 5.535, 4.048], [7.832, 6.083, 2.914], [6.306, 7.084, 5.336], [1.91, 7.865, 4.793], [8.897, 8.302, 1.211]], "Si": [[11.07, 1.526, 10.796], [0.3, 7.074, 0.366], [1.444, 10.502, 9.014], [0.487, 1.247, 5.815], [3.665, 10.329, 10.923], [2.427, 1.125, 1.735], [2.936, 6.732, 2.169], [9.271, 2.535, 7.113], [9.842, 2.788, 4.296], [2.979, 1.326, 4.66], [7.521, 7.255, 9.889], [4.718, 7.489, 11.016], [7.98, 1.942, 11.069], [5.356, 3.739, 7.982], [7.447, 3.151, 2.658], [8.036, 8.425, 7.265], [3.058, 3.987, 1.296], [8.091, 4.413, 9.109], [7.124, 0.289, 6.951], [5.731, 2.285, 5.163], [3.375, 5.2, 9.71], [0.698, 4.398, 10.761], [10.986, 8.009, 8.436], [5.669, 0.977, 9.379], [2.391, 10.285, 6.3]]}}, "run_times": ["melt and quench on the learned potential PET-MAD-S 1.6, 4 runs (96 to 103 atoms): 3,487 to 7,822 s each on 4 vCPUs (AMD EPYC, Intel Xeon).", "r²SCAN+rVV10 relaxation in VASP, 6 runs (96 to 103 atoms): 366 to 611 s each on 16 vCPUs (AMD EPYC, Intel Xeon).", "r²SCAN response to a field in VASP, 4 runs (96 to 99 atoms): 1,470 to 1,872 s each on 16 vCPUs (AMD EPYC).", "r²SCAN response to a field in VASP (again, by damped steps, as the Born charges had missed their sum rule), 2 runs (96 to 99 atoms): 2,274 to 2,673 s each on 16 vCPUs (AMD EPYC).", "r²SCAN+rVV10 force constants in VASP, 4 runs (96 to 99 atoms): 556 to 761 s each on 16 vCPUs (AMD EPYC, Intel Xeon).", "r²SCAN+rVV10 elastic constants in VASP, 6 runs (96 to 103 atoms): 757 to 1,078 s each on 16 vCPUs (AMD EPYC, Intel Xeon).", "HSE06 levels in VASP, 4 runs (96 to 99 atoms): 127 to 220 s each on 16 vCPUs (AMD EPYC, Intel Xeon).", "r²SCAN optical spectrum in VASP, 4 runs (96 to 99 atoms): 426 to 632 s each on 16 vCPUs (AMD EPYC, Intel Xeon).", "melt and quench on the learned potential PET-MAD-S 1.6 (with VASP's single points, to correct its pressure), 2 runs (96 atoms): 4,314 to 6,016 s each on 4 vCPUs (AMD EPYC)."]}